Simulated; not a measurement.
{"formula": "Ra2PCl", "space_group": "R-3m", "property": "electric field gradients and quadrupole couplings", "method": {"name": "r²SCAN+rVV10", "program": "dft", "known_error": "In our tests on 74 crystals, 83 quadrupole couplings of various elements lay typically 10% from the measured ones, and within 25% four times in five, though small ones can be far off."}, "notes": ["The gradients are for atoms at rest. Vzz is the tensor's principal value of largest size. A coupling is the size of eQVzz/h, for the isotope's tabulated quadrupole moment Q (Stone, IAEA, INDC(NDS)-0833, 2021).", "We haven't compared a gradient at Ra with measurement, so the known error doesn't cover it.", "The values leave out spin–orbit coupling.", "The remaining notes are on the crystal's structure and ground state.", "Nearly all the compounds of Ra from which the hull is built are copies of like elements' compounds, so a missing competing phase is likelier than usual.", "The gap in r²SCAN+rVV10 is typically 20 to 30% too narrow, by our tests.", "With spin–orbit coupling a gap in r²SCAN+rVV10 is usually too narrow, so it needn't be nearer the real one than the gap without."], "structure": {"cell": {"a": 4.79, "c": 22.999}, "sites": [["Ra", "6c", 0, 0, 0.2578], ["P", "3a", 0, 0, 0], ["Cl", "3b", 0, 0, 0.5]], "relaxed_in": "r²SCAN+rVV10", "starting_structure": "a guess, made by putting other elements into another crystal's structure, with its cell estimated from like compounds, by learned potentials and a fit to DFT's volumes"}, "values": {"sites": {"Ra": {"Vzz_1e21_V_per_m2": 13.4, "asymmetry": 0.0}, "P": {"Vzz_1e21_V_per_m2": 1.13, "asymmetry": 0.0}, "Cl": {"Vzz_1e21_V_per_m2": -1.13, "asymmetry": 0.0, "Vzz_axis": "along c", "isotope": "35Cl", "quadrupole_coupling_size_MHz": 2.24, "highest_NQR_line_MHz": 1.12}}}, "ground_state": {"method": "r²SCAN+rVV10", "program": "dft", "energy_above_hull_meV_per_atom": 0, "magnetic_order": "none"}, "notes_on_the_results": {"notes": ["By Löwdin's projections, Cl's p orbital along the axis of Vzz holds 1.83 electrons, and the two across it 1.82 each on average. These counts move charge from anions to cations, so they compare only between sites with like neighbours, and to about 0.03 electron. In our tests an imbalance of under 0.2 electron followed the gradient poorly."]}, "run_times": {"this_property": ["r²SCAN+rVV10 single point with electric field gradients (4 atoms, 256 k-points): 24 s on 4 vCPUs (Intel Xeon).", "r²SCAN+rVV10 single point (4 atoms, 256 k-points): 28 s on 4 vCPUs (Intel Xeon).", "Together these used 3.5 vCPU-minutes."]}}